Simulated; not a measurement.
{"formula": "PbIn2Br2Cl2", "space_group": "C2/m", "property": "relaxed structure and formation energy", "method": {"name": "r²SCAN+rVV10", "program": "dft", "known_error": "On layered crystals in our tests, it missed measured formation enthalpies by 0.08 eV per atom and volumes by 1.9% on average. Its competing phases and elements may have used any of our builds. Put on one zero, their energies agreed within 0.13 meV per atom in nine of ten, but about one magnetic run in fifty ended in another state."}, "notes": ["A learned potential took the relaxation's first steps, and DFT finished it. No distortion of lower symmetry was looked for, except any that an order of spins or orbitals brings, so the crystal may be unstable against one.", "The values with spin–orbit coupling rest on a further run, with no atom moved. All the others leave it out. In our tests on four compounds of Pb, formation energies lay 0.12 eV per atom below measured enthalpies on average without the coupling, and 0.03 below with it.", "The hull is built from a list of measured and predicted phases of these elements, in the same method. Most of those were relaxed by a learned potential and then loosely by DFT, which in a few left the potential's cell as it was.", "Without spin–orbit coupling, which lowers free atoms of Tl, Pb, Bi and Po, the cohesive energy is too high.", "The formation energy is relative to fcc Pb, fcc In, solid Br₂ and Cl₂ molecules.", "Our list of phases has no other structure of this formula, so none was compared.", "Without spin–orbit coupling, the gap in r²SCAN+rVV10 of a compound of Pb, Bi or Po can be far wider than the real one, as it is in PbTe and Bi₂Te₃.", "With spin–orbit coupling a gap in r²SCAN+rVV10 is usually too narrow, so it needn't be nearer the real one than the gap without."], "structure": {"cell": {"a": 15.28, "b": 4.269, "c": 7.679, "beta": 113.57}, "sites": [["Pb", "2a", 0, 0, 0], ["In", "4i", 0.1334, 0, 0.5823], ["Br", "4i", 0.2108, 0, 0.2435], ["Cl", "4i", 0.4812, 0, 0.2371]], "relaxed_in": "r²SCAN+rVV10", "before_relaxation": {"source": "a calculated one from the Alexandria database", "space_group": "C2/m", "cell": {"a": 15.607, "b": 4.304, "c": 8.066, "beta": 114.16}, "sites": [["Pb", "2a", 0, 0, 0], ["In", "4i", 0.1347, 0, 0.5781], ["Br", "4i", 0.2085, 0, 0.2547], ["Cl", "4i", 0.4789, 0, 0.2278]]}}, "values": {"formation_energy_eV_per_atom": -0.983, "energy_above_hull_meV_per_atom": 68, "cohesive_energy_eV_per_atom": 2.98, "band_gap_eV": 1.89, "gap_is_direct": false, "least_direct_gap_eV": 2.03, "density_g_per_cm3": 4.83, "volume_Å3_per_atom": 32.8, "magnetic_order": "none", "formation_energy_with_spin_orbit_eV_per_atom": -0.937, "band_gap_with_spin_orbit_eV": 1.7, "least_direct_gap_with_spin_orbit_eV": 1.81, "dimensions_of_bonding": 2, "is_polar": false, "nearest_neighbours_Å": {"Pb–Cl": 2.89, "Pb–Br": 3.01, "In–Br": 3.08}, "neighbours": {"Pb": "4 Cl at 2.89 Å and 2 Br at 3.01 Å [PbCl₄Br₂ octahedron, angles 85 to 95°]", "In": "3 Br (2 at 3.08 and 1 at 3.26 Å) [InBr₃ trigonal pyramid]", "Br": "1 Pb at 3.01 Å and 3 In (2 at 3.08 and 1 at 3.26 Å)", "Cl": "2 Pb at 2.89 Å (95° apart)"}, "shortest_distances_of_other_pairs_Å": {"In–Cl": 3.39, "In–In": 3.75}, "lowest_mixture_of_other_formulas": [{"formula": "InBr", "space_group": "Cmcm", "share_of_atoms": 0.571, "formation_energy_eV_per_atom": -0.741, "structure_is_from": "the Materials Project"}, {"formula": "PbCl2", "space_group": "Pnma", "share_of_atoms": 0.429, "formation_energy_eV_per_atom": -1.464, "structure_is_from": "the Materials Project"}], "energy_above_that_mixture_meV_per_atom": 68}, "notes_on_the_results": {"notes": ["Through its 2 Br and 4 Cl, Pb shares edges with 2 Pb, and corners with 6 In. Through its 3 Br, In shares edges with 2 In, and corners with 3 Pb and 2 In (In–Br–In 88°).", "The strongest bonds, judged by their lengths, form layers, and the shortest contact between those is In–Cl at 3.39 Å.", "No moments survive from a start with parallel spins.", "The band gap is indirect, from the zone-boundary point k = (0, 0, 0.5) to Γ. The least direct gap lies at a point near k = (0.2, 0, 0.23). Here k is in the reciprocal axes of the conventional cell."]}, "run_times": {"relaxation_and_ground_state": ["The learned potential PET-MAD, first guess at the structure, which DFT may not use (7 atoms): 13 s on 4 vCPUs (Intel Xeon).", "r²SCAN+rVV10 single point, 2 runs (7 atoms): 7 s (24 k-points) and 26 s (48 k-points, spin-polarised) on 4 vCPUs (Intel Xeon).", "r²SCAN+rVV10 relaxation (7 atoms, 48 k-points, 9 steps): 28 s on 4 vCPUs (Intel Xeon).", "r²SCAN+rVV10 relaxation (7 atoms, 200 k-points, 7 steps): 13 s on 16 vCPUs (AMD EPYC).", "r²SCAN+rVV10 single point with band energies (7 atoms, 48 k-points, bands at 92 k-points): 6 s on 16 vCPUs (AMD EPYC).", "r²SCAN+rVV10 single point with band energies, 2 runs (7 atoms, 48 k-points): 17 s (bands at 51 k-points) and 18 s (bands at 22 k-points) on 4 vCPUs (Intel Xeon).", "r²SCAN+rVV10+SOC single point with band energies, 2 runs (7 atoms, 24 k-points): 4 s (bands at 12 k-points) and 11 s (with a search for the band edges over many further k-points) on 16 vCPUs.", "Together these used 16 vCPU-minutes."]}}